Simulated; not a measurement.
{"formula": "LaO(NO3)", "space_group": "Pmmn", "property": "refractive index and optical absorption", "method": {"name": "r²SCAN by independent particles, moved to HSE06's gap, without excitons, local fields, phonons or spin–orbit coupling", "program": "dft", "known_error": "In our tests on 54 crystals with direct gaps over 1.2 eV, it missed the refractive index measured below the gap by 3% on average, while Abbe numbers were about a quarter too high, and absorption near the edge was often only half the measured."}, "notes": ["Local fields, which are strong in a molecule or a molecular ion, would lower the index most along its bonds, and can halve the birefringence. r²SCAN misplaces the f levels of La, so the transitions from or to them are unreliable.", "Coordinates of k are in the reciprocal axes of the conventional cell.", "The remaining notes are on the crystal's structure and ground state.", "The gap in r²SCAN is typically 20 to 30% too narrow, by our tests."], "caution": "The crystal's structure or ground state is in some doubt; see the notes after the results.", "structure": {"origin_choice": 2, "cell": {"a": 4.025, "b": 4.77, "c": 8.069}, "sites": [["La", "2a", 0.25, 0.25, 0.1307], ["N", "2a", 0.25, 0.25, 0.6308], ["O", "2a", 0.25, 0.25, 0.4794], ["O", "2b", 0.25, 0.75, 0.0272], ["O", "4e", 0.25, 0.024, 0.7115]], "relaxed_in": "r²SCAN", "starting_structure": "a calculated one from the Materials Project"}, "values": {"refractive_index_at_long_wavelengths": 1.87, "electronic_permittivity": 3.51, "refractive_index_at_589_nm": 1.91, "refractive_index_at_589_nm_by_polarisation": {"along a": 1.78, "along b": 1.97, "along c": 1.98}, "birefringence_at_long_wavelengths": 0.181, "birefringence_at_589_nm": 0.2, "abbe_number": 32, "onset_of_direct_absorption_at_1_per_μm_eV": 4.67, "onset_above_band_gap_eV": 0.45, "onset_of_direct_absorption_at_10_per_μm_eV": 4.8, "direct_absorption_at_589_nm_per_μm": 0, "efficiency_of_an_ideal_solar_cell_0.5_μm_thick_by_direct_absorption_percent": 0.0}, "ground_state": {"method": "r²SCAN", "program": "dft", "energy_above_hull_meV_per_atom": 40, "magnetic_order": "none"}, "notes_on_the_results": {"notes": ["Every transition is moved up by 1.22 eV, which makes the least direct gap 4.27 eV, as in HSE06. The band gap in HSE06 is 4.22 eV, and without phonons nothing is absorbed between the two.", "The transition across r²SCAN's least direct gap, at the zone-boundary point k = (0, 0, 0.5), is forbidden or nearly so: its Kane energy 2|p|²/m is under 0.01 eV. The first transition at that point whose mean Kane energy is 1 eV or more lies 2.49 eV higher.", "Direct absorption that is under 1 per μm, but can still matter in a thick piece, begins at the least direct gap of 4.27 eV.", "Some polarisation reaches 1 per μm at 4.62 eV, and at 4.72 eV all of them do, a spread of 0.11 eV. By axis, it is first reached at 4.72 eV along a, 4.72 eV along b and 4.62 eV along c.", "Up to 11 eV, the mean ε₂, smoothed by 0.1 eV, has peaks of 1.8 at 5.5 eV, 1.4 at 6.1 eV and 6.7 at 6.9 eV.", "The onsets share the error of HSE06's gap. In our tests on crystals other than halides to which it gave 4 to 6 eV, HSE06 missed 14 measured band gaps by 0.4 eV on average, nearly always too narrow, and 28 edges of absorption by as much, either way.", "The remaining notes are on the crystal's structure and ground state.", "The crystal lies 40 meV per atom above another structure of this formula, one built by analogy with a form of YNO₄, in space group Pcca."]}, "run_times": {"this_property": ["HSE06 single point with band energies (12 atoms, 32 k-points, bands at 1 k-point): 11 s on 16 vCPUs (AMD EPYC).", "r²SCAN single point with independent-particle optics, 2 runs (12 atoms, 108 k-points): 14 s (1 k-point for the optics, 43 empty bands) and 1.9 min (59 empty bands, k·p interpolation between the k-points) on 4 vCPUs (AMD EPYC).", "Together these used 12 vCPU-minutes."]}}